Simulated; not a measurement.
{"formula": "Mn4SnS8", "space_group": "R-3m", "property": "band gap", "method": {"name": "HSE06, without phonons or spin–orbit coupling", "program": "dft", "known_error": "In our tests HSE06 left no gap in two magnets that are measured to have one of about 1 eV or more."}, "notes": ["The calculation keeps the crystal's symmetry, so it could miss a gap that needs orbitals or charges to order, or atoms to pair.", "The remaining notes are on the crystal's structure and ground state.", "Without a U, r²SCAN can turn an insulating sulfide or selenide with moments into a metal, as r²SCAN did GaV₄S₈ in our tests, though most such metals had no gap in HSE06 either.", "r²SCAN can give a metal moments that are too large, or that the real one lacks, and can choose the wrong order."], "structure": {"cell": {"a": 6.968, "c": 19.128}, "sites": [["Mn", "3a", 0, 0, 0], ["Mn", "9e", 0.5, 0, 0], ["Sn", "3b", 0, 0, 0.5], ["S", "6c", 0, 0, 0.2668], ["S", "18h", 0.1637, 0.8363, 0.596]], "relaxed_in": "r²SCAN", "starting_structure": "a calculated one from the Alexandria database"}, "values": {"band_gap_eV": 0.0}, "ground_state": {"method": "r²SCAN", "program": "dft", "energy_above_hull_meV_per_atom": 66, "band_gap_eV": 0.0, "band_gap_with_spin_orbit_eV": 0.0, "magnetic_order": "ferromagnetic"}, "notes_on_the_results": {"notes": ["Neither spin has a gap at the Fermi level in HSE06."]}, "run_times": {"this_property": ["HSE06 single point with band energies (13 atoms, 4×4×4 k-mesh, bands at 6 k-points, spin-polarised): 62 s on 16 vCPUs (AMD EPYC).", "HSE06 single point with band energies (13 atoms, 4×4×4 k-mesh, bands at 6 k-points, spin-polarised): 51 s on 32 vCPUs (AMD EPYC).", "PBEsol+U single point, 6 runs (13 atoms, 16 k-points, spin-polarised): 7 to 13 s each on 4 vCPUs (AMD EPYC), summing to 57 s.", "PBEsol+U search for the lowest filling of the orbitals (13 atoms, 16 k-points, spin-polarised, light settings): 9 s on 4 vCPUs (AMD EPYC).", "Together these used 48 vCPU-minutes."]}}